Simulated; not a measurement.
{"formula": "Y2Mo3Ge4", "space_group": "P2_1/c", "property": "relaxed structure and formation energy", "method": {"name": "r²SCAN", "program": "dft", "known_error": "On alloys and other crystals with few anions or none in our tests, it missed measured formation enthalpies by 0.05 eV per atom and volumes by 1.5% on average. Its competing phases and elements may have used any of our builds. Put on one zero, their energies agreed within 0.13 meV per atom in nine of ten, but about one magnetic run in fifty ended in another state."}, "notes": ["A learned potential took the relaxation's first steps, and DFT finished it. No distortion of lower symmetry was looked for, except any that an order of spins or orbitals brings, so the crystal may be unstable against one.", "The hull is built from a list of measured and predicted phases of these elements, in the same method. Most of those were relaxed by a learned potential and then loosely by DFT, which in a few left the potential's cell as it was.", "In our tests the cohesive energies of 22 transition metals missed by 0.4 eV per atom on average, and a compound carries its elements' errors in proportion.", "The states at the Fermi level are averaged over about 0.1 eV.", "A label such as Mo1 counts that element's sites, in the structure's order.", "The formation energy is relative to hcp Y (ferromagnetic in r²SCAN, unlike the real metal; the moments lower that metal by about 40 meV per Y atom), bcc Mo and diamond Ge."], "values": {"formation_energy_eV_per_atom": -0.557, "energy_above_hull_meV_per_atom": 12, "cohesive_energy_eV_per_atom": 5.07, "band_gap_eV": 0.0, "states_at_fermi_level_per_eV_per_atom": 0.35, "unenhanced_sommerfeld_coefficient_mJ_per_K2_per_mol_of_atoms": 0.83, "density_g_per_cm3": 7.88, "volume_Å3_per_atom": 17.7, "magnetic_order": "none", "dimensions_of_bonding": 3, "is_polar": false, "nearest_neighbours_Å": {"Mo–Ge": 2.56, "Y–Ge": 2.85}, "neighbours": {"Y": "7 Ge at 2.85 to 3.03 Å, 4 Mo (2 at 3.27 and 2 at 3.32 Å) and 3 Y (1 at 3.49 and 2 at 3.61 Å)", "Mo1": "6 Ge (4 at 2.70 and 2 at 2.72 Å), 4 Mo (2 at 3.02 and 2 at 3.14 Å) and 4 Y (2 at 3.27 and 2 at 3.32 Å)", "Mo2": "6 Ge at 2.56 to 2.68 Å, 2 Mo at 3.02 and 3.14 Å and 2 Y at 3.27 and 3.32 Å", "Ge1": "5 Mo at 2.56 to 2.72 Å, 1 Ge at 2.66 Å and 3 Y (1 at 2.85, 1 at 2.90 and 1 at 2.95 Å)", "Ge2": "4 Mo at 2.58 to 2.70 Å, 1 Ge at 2.73 Å and 4 Y at 2.85 to 3.03 Å"}, "lowest_mixture_of_other_formulas": [{"formula": "Y2Ge3", "space_group": "Fmmm", "share_of_atoms": 0.556, "formation_energy_eV_per_atom": -0.826, "structure_is_from": "our own calculations"}, {"formula": "Mo3Ge", "space_group": "Pm-3n", "share_of_atoms": 0.444, "formation_energy_eV_per_atom": -0.155, "structure_is_from": "the Materials Project"}], "energy_above_that_mixture_meV_per_atom": -29}, "structure": {"cell": {"a": 6.967, "b": 7.035, "c": 6.886, "beta": 109.26}, "sites": [["Y", "4e", 0.3087, 0.1723, 0.4423], ["Mo", "2a", 0, 0, 0], ["Mo", "4e", 0.2503, 0.6578, 0.2525], ["Ge", "4e", 0.0056, 0.6364, 0.8687], ["Ge", "4e", 0.408, 0.5475, 0.6406]], "relaxed_in": "r²SCAN", "before_relaxation": {"source": "a calculated one from the Alexandria database", "space_group": "P2_1/c", "cell": {"a": 6.999, "b": 7.067, "c": 6.927, "beta": 109.3}, "sites": [["Y", "4e", 0.3096, 0.1719, 0.4434], ["Mo", "2a", 0, 0, 0], ["Mo", "4e", 0.2507, 0.6574, 0.2523], ["Ge", "4e", 0.0049, 0.6369, 0.8677], ["Ge", "4e", 0.4077, 0.5473, 0.6409]]}}, "notes_on_the_results": {"notes": ["The crystal lies 12 meV per atom above another structure of this formula, one built by analogy with a form of Lu₂Mo₃Si₄, in space group Pnma. That structure has a formation energy of −0.569 eV per atom and 17.7 Å³ per atom, and is listed with 36 atoms in its primitive cell. On its own mesh of k-points, that structure's gap is zero in r²SCAN.", "The relaxed crystal is itself among the listed phases, one built by analogy with a form of Y₂Mo₃Si₄.", "No lower state came from starting with parallel or opposed spins."]}, "run_times": {"relaxation_and_ground_state": ["The learned potential PET-MAD, first guess at the structure, which DFT may not use (18 atoms): 9 s on 4 vCPUs (AMD EPYC).", "r²SCAN single point (18 atoms, 36 k-points, spin-polarised): 24 s on 4 vCPUs (AMD EPYC).", "r²SCAN single point, 12 runs: from 6 s (18 atoms, 5×5×5 k-mesh, light settings) to 68 s (36 atoms, 60 k-points, spin-polarised, light settings) on 16 vCPUs, summing to 5.1 min.", "r²SCAN relaxation (18 atoms, 128 k-points, 5 steps): 11 s on 16 vCPUs (AMD EPYC).", "r²SCAN single point with band energies (18 atoms, 144 k-points, bands at 222 k-points): 22 s on 16 vCPUs (AMD EPYC).", "Together these used 93 vCPU-minutes."]}}